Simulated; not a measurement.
{"formula": "Ni15ZnAl4", "space_group": "P4/mmm", "property": "relaxed structure and formation energy", "method": {"name": "r²SCAN", "program": "dft", "known_error": "On magnetic metals in our tests, it missed measured formation enthalpies by 0.08 eV per atom and volumes by 2% on average. Its competing phases and elements may have used any of our builds. Put on one zero, their energies agreed within 0.13 meV per atom in nine of ten, but about one magnetic run in fifty ended in another state."}, "notes": ["A learned potential took the relaxation's first steps, and DFT finished it. No distortion of lower symmetry was looked for, except any that an order of spins or orbitals brings, so the crystal may be unstable against one.", "The hull is built from a list of measured and predicted phases of these elements, in the same method. Most of those were relaxed by a learned potential and then loosely by DFT, which in a few left the potential's cell as it was.", "In our tests the cohesive energies of 22 transition metals missed by 0.4 eV per atom on average, and a compound carries its elements' errors in proportion.", "The states at the Fermi level are averaged over about 0.1 eV.", "A label such as Ni1 counts that element's sites, in the structure's order.", "The formation energy is relative to ferromagnetic fcc Ni, hcp Zn and fcc Al.", "Our list of phases has no other structure of this formula, so none was compared.", "r²SCAN can give a metal moments that are too large, or that the real one lacks, and can choose the wrong order."], "values": {"formation_energy_eV_per_atom": -0.36, "energy_above_hull_meV_per_atom": 5, "cohesive_energy_eV_per_atom": 4.64, "band_gap_eV": 0.0, "states_at_fermi_level_per_eV_per_atom": 0.52, "unenhanced_sommerfeld_coefficient_mJ_per_K2_per_mol_of_atoms": 1.23, "density_g_per_cm3": 7.97, "volume_Å3_per_atom": 10.98, "magnetic_order": "ferromagnetic", "kind_of_order_is_decided_in_this_method": true, "net_moment_μB_per_formula_unit": 5.03, "dimensions_of_bonding": 3, "is_polar": false, "nearest_neighbours_Å": {"Ni–Al": 2.49, "Ni–Ni": 2.49, "Ni–Zn": 2.49}, "neighbours": {"Ni1": "4 Zn at 2.49 Å and 8 Ni at 2.50 Å [cuboctahedron]", "Ni2, Ni3, Ni4 and Ni6": "8 Ni at 2.49 to 2.50 Å and 4 Al at 2.49 to 2.50 Å [cuboctahedron]", "Ni5": "2 Al at 2.49 Å, 8 Ni (4 at 2.49 and 4 at 2.50 Å) and 2 Zn at 2.50 Å [cuboctahedron]", "Zn": "12 Ni (4 at 2.49 and 8 at 2.50 Å) [cuboctahedron]", "Al1 and Al2": "12 Ni at 2.49 to 2.50 Å [cuboctahedron]"}, "shortest_distances_of_other_pairs_Å": {"Al–Al": 3.52, "Zn–Al": 3.52, "Zn–Zn": 3.53}, "lowest_mixture_of_other_formulas": [{"formula": "Ni3Al", "space_group": "Pm-3m", "share_of_atoms": 0.8, "formation_energy_eV_per_atom": -0.424, "structure_is_from": "the Materials Project"}, {"formula": "NiZn", "space_group": "P4/mmm", "share_of_atoms": 0.1, "formation_energy_eV_per_atom": -0.254, "structure_is_from": "the Materials Project"}, {"formula": "Ni", "share_of_atoms": 0.1}], "energy_above_that_mixture_meV_per_atom": 5}, "structure": {"cell": {"a": 3.528, "c": 17.637}, "sites": [["Ni", "1a", 0, 0, 0], ["Ni", "2e", 0, 0.5, 0.5], ["Ni", "2g", 0, 0, 0.2006], ["Ni", "2g", 0, 0, 0.4001], ["Ni", "4i", 0, 0.5, 0.1005], ["Ni", "4i", 0, 0.5, 0.3002], ["Zn", "1c", 0.5, 0.5, 0], ["Al", "2h", 0.5, 0.5, 0.1997], ["Al", "2h", 0.5, 0.5, 0.4001]], "relaxed_in": "r²SCAN", "before_relaxation": {"source": "a calculated one from the Alexandria database", "space_group": "P4/mmm", "cell": {"a": 3.564, "c": 17.871}, "sites": [["Ni", "1a", 0, 0, 0], ["Ni", "2e", 0, 0.5, 0.5], ["Ni", "2g", 0, 0, 0.2008], ["Ni", "2g", 0, 0, 0.4], ["Ni", "4i", 0, 0.5, 0.101], ["Ni", "4i", 0, 0.5, 0.3003], ["Zn", "1c", 0.5, 0.5, 0], ["Al", "2h", 0.5, 0.5, 0.2004], ["Al", "2h", 0.5, 0.5, 0.4003]]}}, "notes_on_the_results": {"notes": ["The relaxed crystal is itself among the listed phases, one from Alexandria."]}, "run_times": {"relaxation_and_ground_state": ["The learned potential PET-OMat, first guess at the structure, which DFT may not use (20 atoms): 7 s on 4 vCPUs (Intel Xeon).", "r²SCAN single point, 3 runs (20 atoms): from 26 s (256 k-points, light settings) to 2.3 min (1,014 k-points, spin-polarised) on 4 vCPUs (Intel Xeon), summing to 3.2 min.", "r²SCAN single point, 49 runs (spin-polarised): from 8 s (20 atoms, 256 k-points, light settings) to 2.3 min (40 atoms, 128 k-points, light settings) on 16 vCPUs, summing to 31 min.", "r²SCAN relaxation (20 atoms, 256 k-points, spin-polarised, 5 steps): 54 s on 4 vCPUs (AMD EPYC 9R45).", "r²SCAN relaxation (20 atoms, 1,014 k-points, spin-polarised, 4 steps): 80 s on 16 vCPUs (AMD EPYC).", "r²SCAN single point with band energies (20 atoms, 1,014 k-points, bands at 130 k-points, spin-polarised): 4.9 min on 4 vCPUs (Intel Xeon 6975P-C).", "Together these used 9.4 vCPU-hours."]}}